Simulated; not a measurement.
{"formula": "Ga2S3", "space_group": "P2_1/c", "property": "effective masses", "method": {"name": "r²SCAN without spin–orbit coupling or phonons, as the bare bands' conductivity masses, averaged over each edge's carriers at 300 K", "program": "The DFT code and BoltzTraP2 26.3.1", "known_error": "In our tests against HSE06 with spin–orbit coupling, r²SCAN's mean masses were 8% off for the electrons of 12 semiconductors and 13% off for the holes of nine, which were mostly too light."}, "notes": ["A carrier's mass is the harmonic mean over directions.", "The distance to the next band is the least at one k-point, among the states within 0.1 eV of the edge.", "The remaining notes are on the crystal's structure and ground state.", "The gap in r²SCAN is typically 20 to 30% too narrow, by our tests."], "caution": "The crystal's structure or ground state is in some doubt; see the notes after the results.", "structure": {"cell": {"a": 6.409, "b": 7.224, "c": 11.891, "beta": 121.37}, "sites": [["Ga", "4e", 0.0171, 0.1963, 0.4475], ["Ga", "4e", 0.2999, 0.5692, 0.8607], ["S", "4e", 0.0671, 0.1053, 0.6462], ["S", "4e", 0.2559, 0.5845, 0.6636], ["S", "4e", 0.3918, 0.2274, 0.4616]], "relaxed_in": "r²SCAN", "starting_structure": "a calculated one from the Alexandria database"}, "values": {"electron_mass_mₑ": 0.86, "electron_masses_by_direction_mₑ": {"at 11° from a": 0.54, "at 11° from the normal to the ab plane": 0.98, "along b": 1.6}, "electron_density_of_states_mass_mₑ": 1.0, "effective_density_of_conduction_states_at_300_K_per_cm3": 2.7e+19, "conduction_bottom_at": "Γ", "distance_to_the_next_conduction_band_eV": 0.05, "hole_mass_mₑ": 1.4, "hole_masses_by_direction_mₑ": {"at 10° from the normal to the bc plane": 0.79, "along b": 1.4, "at 10° from c": 4.2}, "hole_density_of_states_mass_mₑ": 1.5, "effective_density_of_valence_states_at_300_K_per_cm3": 4.5e+19, "valence_top_at": "Γ", "distance_to_the_next_valence_band_eV": 0.02}, "ground_state": {"method": "r²SCAN", "program": "dft", "energy_above_hull_meV_per_atom": 58, "magnetic_order": "none"}, "notes_on_the_results": {"notes": ["The remaining notes are on the crystal's structure and ground state.", "The crystal lies 58 meV per atom above another structure of this formula, a measured one (COD 8101056) in space group Cc."]}, "run_times": {"this_property": ["r²SCAN single point with band energies, 6 runs (20 atoms, 24 k-points): from 14 s (bands at 141 k-points) to 41 s (bands at 40 k-points) on 16 vCPUs (AMD EPYC), summing to 2.8 min.", "BoltzTraP2, band interpolation and Boltzmann transport (20 atoms, 8 bands, 673 irreducible k-points): 16 s on 4 vCPUs (AMD EPYC).", "Together these used 46 vCPU-minutes."]}}